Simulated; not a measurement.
{"formula": "Sr2AlTaO6", "space_group": "Fm-3m", "property": "Bader charges", "method": {"name": "r²SCAN, with Bader's analysis of the density", "program": "our DFT code", "known_error": "In our tests on over 100 crystals, our DFT code's and VASP's mean charges of an element differed by 0.01 e in the median, and by about 0.3 e at most, in perchlorates, where our DFT code's match a calculation with all the electrons."}, "notes": ["A Bader charge is not an oxidation state: in a salt it's usually smaller, and in an alloy it also counts how the atoms share the space.", "Our own script averages the atoms' charges, and gives any maximum of the density on a bond between two like atoms of a non-metal or metalloid to those atoms.", "The values leave out spin–orbit coupling.", "The remaining notes are on the crystal's structure and ground state.", "In a wide-gap oxide of Ti, V, Nb, Ta, Mo or W, the gap in r²SCAN is typically 0 to 15% below the measured edge of absorption, by our tests.", "With spin–orbit coupling a gap in r²SCAN is usually too narrow, so it needn't be nearer the real one than the gap without."], "structure": {"cell": {"a": 7.787}, "sites": [["Sr", "8c", 0.25, 0.25, 0.25], ["Al", "4a", 0, 0, 0], ["Ta", "4b", 0.5, 0.5, 0.5], ["O", "24e", 0.2457, 0, 0]], "relaxed_in": "r²SCAN", "starting_structure": "a calculated one from the Materials Cloud three-dimensional crystals database, as copied in the data set Massive Atomic Diversity"}, "values": {"mean_charges_e": {"Sr": 1.62, "Al": 2.6, "Ta": 2.98, "O": -1.47}, "mean_basin_volumes_Å3": {"Sr": 15.3, "Al": 3.2, "Ta": 8.7, "O": 12.6}}, "ground_state": {"method": "r²SCAN", "program": "our DFT code", "energy_above_hull_meV_per_atom": 0, "magnetic_order": "none"}, "run_times": {"this_property": ["Our DFT code, r²SCAN single point with Bader charges (10 atoms, 7×7×7 k-mesh): 13 s on 4 vCPUs (AMD EPYC)."]}}